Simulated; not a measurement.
{"formula": "Cs2CO3", "space_group": "Pnma", "property": "relaxed structure and ground state", "method": {"name": "revPBE", "program": "dft", "in_general": "The crystal is relaxed with density functional theory in a plane-wave PAW code, using revPBE, a GGA functional, with spin. DFT starts from a learned potential's guess (PET-MAD or PET-OMat) where that lies near the starting structure, and from the starting structure too where the guess goes far. A few collinear magnetic orders are tried wherever a moment survives, and the relaxation keeps the starting symmetry unless such an order lowers it. All this is at 0 K, for perfectly ordered crystals, without zero-point energy, spin–orbit coupling, a Hubbard U or long-range dispersion forces."}, "caution": "Some of these results are doubtful; see the notes after them.", "structure": {"cell": {"a": 8.527, "b": 6.37, "c": 10.844}, "sites": [["Cs", "4c", 0.0192, 0.25, 0.2115], ["Cs", "4c", 0.1665, 0.25, 0.5811], ["C", "4c", 0.2652, 0.25, 0.913], ["O", "4c", 0.3026, 0.25, 0.0304], ["O", "8d", 0.248, 0.0718, 0.8546]], "relaxed_in": "revPBE", "starting_structure": "a calculated one from the Materials Project", "before_relaxation": {"space_group": "P2_1/c", "cell": {"a": 6.166, "b": 10.399, "c": 7.989, "beta": 97.02}, "sites": [["Cs", "4e", 0.2385, 0.2163, 0.4773], ["Cs", "4e", 0.2582, 0.5834, 0.3183], ["C", "4e", 0.2542, 0.5803, 0.7367], ["O", "4e", 0.0982, 0.6262, 0.8141], ["O", "4e", 0.2415, 0.0364, 0.1774], ["O", "4e", 0.4234, 0.6504, 0.7154]]}}, "values": {"volume_Å3_per_atom": 24.54, "density_g_per_cm3": 3.67, "formation_energy_eV_per_atom": -1.629, "band_gap_eV": 3.03, "least_direct_gap_eV": 3.03, "magnetic_order": "none"}, "notes_on_the_results": {"notes": ["Relaxed Cs₂CO₃: space group Pnma, 24 atoms in the primitive cell, 24.54 Å³ per atom, 3.67 g/cm³", "The crystal began in space group P2_1/c with 24 atoms in the primitive cell, and ended within 0.03 Å of this higher symmetry.", "Neighbours: Cs1 has 6 O at 3.11 to 3.35 Å [CsO₆ octahedron, angles 78 to 115°]. Cs2 has 9 O (7 at 3.24 to 3.33 and 2 at 3.81 Å) and 4 C (1 at 3.42, 1 at 3.70 and 2 at 3.72 Å). C has 3 O at 1.31 Å and 1 Cs at 3.42 Å. O1 has 1 C at 1.31 Å and 5 Cs at 3.11 to 3.35 Å. O2 has 1 C at 1.31 Å and 5 Cs (4 at 3.15 to 3.28 and 1 at 3.81 Å).", "DFT ends in this structure from a learned potential's guess. From the starting structure it ends in a similar one, which isn't clearly lower.", "Formation energy: −1.629 eV per atom, from bcc Cs (space group Im-3m), graphite (space group P6_3/mmc) and O₂ molecules.", "Magnetism: no moments survive from a start with parallel spins.", "Band gap (revPBE): 3.03 eV, direct, at Γ."]}, "run_times": {"this_calculation": ["The learned potential PET-MAD, first guess at the structure, which DFT may not use (24 atoms): 13 s on 4 vCPUs (Intel Xeon).", "revPBE single point, 2 runs (24 atoms, 24 k-points, spin-polarised): 39 s each on 4 vCPUs (Intel Xeon).", "revPBE single point (24 atoms, 72 k-points): 11 s on 16 vCPUs (AMD EPYC).", "revPBE relaxation, 4 runs (24 atoms): from 11 s (72 k-points, 2 steps) to 74 s (24 k-points, 14 steps) on 16 vCPUs (Intel Xeon), summing to 2.1 min.", "revPBE relaxation, 2 runs (24 atoms, 12 k-points): 15 s (2 steps) and 29 s (9 steps) on 4 vCPUs (Intel Xeon).", "revPBE single point with band energies (24 atoms, 24 k-points, bands at 68 k-points): 35 s on 16 vCPUs (Intel Xeon).", "revPBE single point with band energies (24 atoms, 24 k-points, bands at 5 k-points): 18 s on 4 vCPUs (Intel Xeon).", "Together these used 56 vCPU-minutes."]}}